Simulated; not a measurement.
{"material": "amorphous SiO₂/largely crystalline HfO₂ with an oxide layer of 75% P and 25% Li", "family": "dipole layers between amorphous silica and largely crystalline hafnia", "design": {"dopant": "Li", "codopant": "P", "share": 75}, "added_cations_1e14_per_cm2": {"Li": 1.81, "P": 5.44}, "method": "Learned potentials made this structure. NEP89 quenched the two films, and PET-MAD relaxed them, and then, with every mass set to 25 u, melted the middle of the stack at 5000 K, held it at 3200 K for 4.5 ps, cooled it to 1400 K in 9 ps and then to 100 K, and relaxed it. r²SCAN at 500 eV (PAW, Γ point, dipole correction) then relaxed it for up to 12 steps, towards 0.12 eV/Å. Atoms tagged 0 stayed where the potentials put them, and those tagged 2 moved as one body. The undoped stacks' and crystalline oxides' values were calculated beforehand in the DFT code, with the same PAW files. A threshold shift is the vacuum step of a blank, which is the same stack with a layer of HfO₂, less this stack's. In trials with P alone, no chain of bonds joined the silica to the hafnia in 3 of 16 cells. The shift of such a cell is that of two separate faces with the oxide between them, and not of a bonded gate stack.", "check_against_measurements": "This method missed its check: for six elements, differences between mean shifts were 0.32 V off, where 0.25 was allowed and predicting no change gives 0.44. That supports a large change's direction, and not its size. The other quantities are unchecked. No measured shift was compared for Li. No measured shift was compared for P.", "limits": "There is no silicon channel, gate metal or fixed charge, and the layer was put at the interface by hand. The potentials have no explicit long-range electrostatics. PET-MAD's energies favour large dipoles more than r²SCAN's do, so it probably exaggerates differences between layers. The slab's free faces can set its gap. The melt's height is fixed by an assumed volume for each oxide, which the added thickness mostly repeats.", "note": "This is one small glass. Its step scatters from glass to glass by 0.6 to 1.2 V, depending on the layer, so only the mean of many is a prediction. A state's shares are as the DFT code divides it among the atoms, and another division would give other shares.", "zero_of_the_shifts": "The blank only adds HfO₂ to HfO₂, which should shift nothing, yet its vacuum step lies 0.26 ± 0.05 V from that of the stack with no layer, for an unknown cause. So the zero of these shifts is unsure by about that much, and those from the blank were mostly more negative than the measured ones.", "threshold_shift_of_all_cells_V": {"mean": -0.681, "standard_error": 0.123, "cells": 127, "mean_from_the_stack_with_no_layer": -0.417}, "r2SCAN": {"vacuum_step_hafnia_less_silica_eV": -0.188, "slab_gap_eV": 4.168, "highest_filled_state_shares": {"O": 0.96, "Si": 0.0, "Hf": 0.04, "P": 0.0, "Li": 0.0}, "lowest_empty_state_shares": {"O": 0.4, "Si": 0.0, "Hf": 0.59, "P": 0.0, "Li": 0.0}, "threshold_shift_V": -1.42, "largest_force_left_eV_per_angstrom": 0.039, "dopants": {"Li": {"effective_coordination_number": 2.93, "oxygen_bond_angstrom": 1.983, "share_of_its_oxygens_on_Si": 0.33, "share_of_its_oxygens_on_Hf": 0.5}, "P": {"effective_coordination_number": 3.94, "oxygen_bond_angstrom": 1.537, "share_of_its_oxygens_on_Si": 0.0, "share_of_its_oxygens_on_Hf": 0.87}}, "Si_O_Si_bridges": 46, "oxygens_on_one_Si": 4, "O_O_bonds": 0}, "structure_from_the_learned_potentials": {"cell_angstrom": [10.5, 10.5, 30.0], "elements": "O O O Si O Si O Si O O O Si Si O Si O Si O O Si O O O Si Si O O O Si Si O Si O Si O Si O Si O Si O O Si O Si O O O O Si O O O O O O O O O O Si O Si O Si O O O O O Si O Hf Hf O Hf O O O O O O Hf O Hf Hf O Hf O Hf O O O O O Hf Hf Hf O O Hf O Hf O O O O Hf Hf O O O Hf O O O Hf O O Hf O O O Hf O O O O O O Hf O Hf O O O Hf O O Hf O O Hf O O P O O Li O Li P O O P O O O O O P P P O O O O O", "tags": "111010011010001111101001000000111001010101100100101101010011110010001110222112122122121111221112111212121121212122121122212221212111212212121221111111111111111111111111", "positions_angstrom": [[2.443, 6.147, 10.19], [5.679, 10.349, 17.667], [4.832, 0.121, 10.035], [3.048, 6.274, 8.68], [5.73, 5.686, 9.999], [3.704, 4.766, 6.215], [3.866, 1.414, 7.726], [5.452, 0.212, 11.521], [1.651, 0.023, 12.8], [5.513, 8.206, 5.6], [6.52, 4.219, 12.172], [8.765, 9.824, 6.533], [5.03, 0.634, 8.542], [2.208, 0.648, 5.777], [2.733, 9.754, 11.909], [6.643, 9.661, 11.977], [5.598, 7.097, 9.187], [8.641, 8.198, 10.798], [8.363, 1.422, 10.147], [8.962, 6.721, 6.724], [2.957, 8.13, 12.049], [8.94, 5.704, 8.004], [10.147, 10.12, 5.689], [2.0, 6.906, 11.552], [7.987, 1.631, 8.52], [7.657, 6.452, 5.754], [0.04, 3.918, 9.161], [5.44, 9.821, 7.651], [5.764, 9.775, 6.044], [8.961, 4.293, 8.801], [4.151, 10.402, 12.455], [7.131, 8.231, 11.305], [1.241, 1.568, 9.107], [3.611, 1.467, 6.125], [2.461, 5.691, 5.612], [6.914, 5.312, 11.075], [8.666, 0.412, 7.723], [9.113, 1.204, 11.573], [1.766, 6.825, 7.859], [1.23, 10.447, 9.259], [6.324, 6.992, 7.798], [8.133, 4.639, 10.185], [2.436, 4.0, 12.354], [6.371, 1.542, 8.593], [6.106, 6.777, 6.192], [9.587, 10.176, 12.089], [8.414, 3.063, 7.871], [5.112, 5.533, 5.789], [2.378, 10.002, 10.319], [1.471, 6.856, 6.25], [6.214, 8.298, 10.004], [10.39, 9.783, 9.83], [4.819, 0.511, 5.449], [1.587, 3.126, 13.401], [8.879, 8.308, 7.129], [4.016, 3.655, 12.538], [3.632, 4.993, 7.836], [3.628, 3.132, 5.803], [0.556, 7.719, 11.509], [0.016, 2.065, 11.29], [10.016, 8.915, 11.112], [7.036, 6.723, 11.934], [1.202, 9.896, 6.195], [1.726, 8.403, 5.716], [5.532, 3.054, 12.666], [1.096, 9.805, 7.8], [4.09, 7.516, 8.879], [7.354, 10.024, 5.716], [5.845, 1.758, 11.708], [2.058, 3.53, 10.827], [0.835, 2.812, 10.068], [10.402, 6.494, 5.982], [4.122, 9.425, 24.117], [9.379, 9.42, 24.13], [5.269, 0.672, 24.551], [9.21, 8.715, 20.495], [8.879, 1.731, 13.092], [0.342, 2.42, 22.733], [8.635, 3.244, 15.264], [5.594, 5.924, 22.732], [5.265, 4.175, 24.547], [5.667, 6.221, 19.509], [4.118, 5.922, 24.117], [8.125, 2.42, 22.546], [0.513, 1.481, 13.561], [1.46, 0.672, 23.015], [6.742, 4.043, 20.899], [4.656, 3.334, 17.658], [0.873, 1.066, 15.364], [10.088, 5.532, 18.451], [0.345, 9.422, 22.734], [8.12, 5.924, 22.546], [4.144, 0.502, 21.034], [8.619, 1.893, 18.749], [4.993, 2.21, 19.304], [1.454, 7.671, 23.011], [7.265, 1.747, 15.437], [3.113, 2.116, 20.455], [1.551, 0.769, 20.94], [2.828, 0.677, 24.49], [5.518, 0.274, 19.671], [0.022, 7.666, 24.545], [7.461, 5.918, 20.273], [5.264, 7.672, 24.548], [7.826, 5.139, 18.115], [8.529, 0.575, 16.663], [8.083, 0.672, 24.508], [4.862, 7.446, 18.223], [4.119, 2.422, 24.119], [7.034, 0.836, 20.815], [2.868, 5.918, 22.528], [2.817, 0.813, 18.862], [1.456, 4.17, 23.012], [2.873, 9.433, 22.53], [8.888, 9.935, 18.955], [5.6, 9.425, 22.738], [8.161, 2.747, 20.502], [6.229, 2.486, 16.831], [2.825, 4.173, 24.486], [9.376, 2.418, 24.129], [0.34, 5.919, 22.729], [0.925, 3.919, 18.422], [8.079, 7.673, 24.503], [6.71, 4.173, 23.028], [0.022, 4.169, 24.547], [9.644, 5.285, 14.047], [2.872, 2.42, 22.529], [9.939, 4.986, 16.485], [2.826, 7.674, 24.48], [0.219, 0.808, 17.951], [2.426, 9.649, 20.074], [3.131, 2.563, 16.798], [9.374, 5.918, 24.128], [5.508, 5.161, 16.997], [8.078, 4.171, 24.502], [8.129, 9.43, 22.547], [2.074, 0.83, 16.946], [0.026, 0.669, 24.55], [1.341, 5.888, 19.747], [6.714, 0.673, 23.032], [0.766, 8.565, 20.478], [5.599, 2.422, 22.739], [6.709, 7.673, 23.029], [7.303, 7.829, 20.961], [0.492, 7.17, 17.626], [1.808, 4.475, 19.545], [6.076, 10.462, 15.208], [6.804, 7.24, 17.265], [0.985, 6.31, 14.592], [5.812, 2.478, 14.133], [4.468, 0.904, 14.3], [1.824, 7.74, 17.12], [9.174, 4.405, 20.089], [2.997, 6.893, 17.756], [5.103, 9.931, 16.293], [1.603, 3.656, 20.846], [1.848, 7.706, 15.62], [3.766, 0.144, 15.934], [2.019, 9.182, 17.758], [4.366, 8.902, 19.525], [9.047, 4.725, 15.28], [6.941, 5.762, 17.01], [9.219, 0.671, 18.028], [9.135, 6.991, 19.564], [7.618, 5.484, 15.615], [3.293, 4.091, 19.249], [2.054, 5.623, 12.597], [4.823, 8.455, 16.33]]}, "structure_after_r2SCAN": {"cell_angstrom": [10.5, 10.5, 30.0], "elements": "O O O Si O Si O Si O O O Si Si O Si O Si O O Si O O O Si Si O O O Si Si O Si O Si O Si O Si O Si O O Si O Si O O O O Si O O O O O O O O O O Si O Si O Si O O O O O Si O Hf Hf O Hf O O O O O O Hf O Hf Hf O Hf O Hf O O O O O Hf Hf Hf O O Hf O Hf O O O O Hf Hf O O O Hf O O O Hf O O Hf O O O Hf O O O O O O Hf O Hf O O O Hf O O Hf O O Hf O O P O O Li O Li P O O P O O O O O P P P O O O O O", "tags": "111010011010001111101001000000111001010101100100101101010011110010001110222112122122121111221112111212121121212122121122212221212111212212121221111111111111111111111111", "positions_angstrom": [[2.422, 6.179, 10.174], [5.105, 10.827, 17.95], [4.82, 0.132, 10.041], [3.048, 6.274, 8.68], [5.72, 5.678, 9.988], [3.704, 4.766, 6.215], [3.866, 1.414, 7.726], [5.398, 0.217, 11.551], [1.615, -0.08, 12.937], [5.513, 8.206, 5.6], [6.526, 4.193, 12.164], [8.765, 9.824, 6.533], [5.03, 0.634, 8.542], [2.208, 0.648, 5.777], [2.68, 9.73, 11.967], [6.548, 9.628, 12.012], [5.6, 7.095, 9.189], [8.626, 8.25, 10.932], [8.361, 1.461, 10.133], [8.962, 6.721, 6.724], [2.958, 8.109, 12.052], [8.94, 5.704, 8.004], [10.147, 10.12, 5.689], [1.974, 6.897, 11.562], [7.987, 1.631, 8.52], [7.657, 6.452, 5.754], [0.04, 3.918, 9.161], [5.44, 9.821, 7.651], [5.764, 9.775, 6.044], [8.961, 4.293, 8.801], [4.082, 10.436, 12.465], [7.093, 8.229, 11.338], [1.252, 1.56, 9.012], [3.611, 1.467, 6.125], [2.461, 5.691, 5.612], [6.897, 5.299, 11.075], [8.666, 0.412, 7.723], [9.15, 1.296, 11.537], [1.766, 6.825, 7.859], [1.203, 10.448, 9.265], [6.324, 6.992, 7.798], [8.128, 4.644, 10.179], [2.413, 3.984, 12.277], [6.371, 1.542, 8.593], [6.106, 6.777, 6.192], [9.608, 10.272, 12.105], [8.414, 3.063, 7.871], [5.112, 5.533, 5.789], [2.313, 10.041, 10.383], [1.471, 6.856, 6.25], [6.265, 8.293, 9.975], [10.352, 9.785, 9.823], [4.819, 0.511, 5.449], [1.63, 3.025, 13.308], [8.879, 8.308, 7.129], [4.006, 3.735, 12.386], [3.632, 4.993, 7.836], [3.628, 3.132, 5.803], [0.552, 7.763, 11.521], [0.096, 2.018, 11.195], [10.011, 8.97, 11.157], [6.992, 6.71, 11.928], [1.202, 9.896, 6.195], [1.726, 8.403, 5.716], [5.467, 3.083, 12.643], [1.096, 9.805, 7.8], [4.09, 7.516, 8.879], [7.354, 10.024, 5.716], [5.831, 1.746, 11.762], [2.096, 3.522, 10.731], [0.876, 2.798, 9.994], [10.402, 6.494, 5.982], [3.432, 9.936, 24.358], [8.689, 9.931, 24.37], [4.579, 1.183, 24.792], [8.586, 9.187, 20.787], [8.943, 1.919, 13.002], [-0.347, 2.931, 22.973], [7.911, 3.701, 15.339], [4.904, 6.435, 22.973], [4.575, 4.686, 24.787], [4.978, 6.723, 19.777], [3.428, 6.432, 24.357], [7.435, 2.931, 22.787], [0.448, 1.452, 13.566], [0.77, 1.183, 23.255], [6.069, 4.547, 21.138], [3.953, 3.858, 17.926], [0.506, 1.267, 15.436], [9.412, 5.986, 18.726], [-0.344, 9.933, 22.975], [7.43, 6.434, 22.786], [3.472, 1.024, 21.328], [8.049, 2.408, 19.014], [4.309, 2.703, 19.529], [0.765, 8.182, 23.251], [6.658, 2.16, 15.805], [2.424, 2.606, 20.693], [0.873, 1.269, 21.17], [2.139, 1.188, 24.73], [4.813, 0.772, 19.929], [-0.668, 8.177, 24.785], [6.784, 6.43, 20.53], [4.574, 8.183, 24.788], [7.109, 5.628, 18.422], [7.943, 1.026, 16.973], [7.393, 1.183, 24.748], [4.157, 7.913, 18.481], [3.429, 2.932, 24.36], [6.351, 1.345, 21.035], [2.178, 6.429, 22.768], [2.232, 1.198, 19.129], [0.766, 4.681, 23.253], [2.184, 9.944, 22.77], [8.413, 10.463, 19.267], [4.91, 9.936, 22.978], [7.482, 3.246, 20.76], [5.52, 3.033, 17.013], [2.135, 4.684, 24.726], [8.687, 2.928, 24.37], [-0.35, 6.43, 22.97], [0.292, 4.421, 18.687], [7.39, 8.184, 24.743], [6.02, 4.684, 23.269], [-0.668, 4.68, 24.787], [8.953, 5.885, 14.436], [2.182, 2.931, 22.769], [9.171, 5.262, 16.823], [2.136, 8.185, 24.72], [-0.352, 1.384, 18.124], [1.804, 10.114, 20.438], [2.448, 3.04, 17.108], [8.684, 6.429, 24.369], [4.792, 5.71, 17.28], [7.389, 4.682, 24.743], [7.439, 9.941, 22.787], [1.501, 1.245, 17.181], [-0.664, 1.18, 24.79], [0.68, 6.405, 20.004], [6.024, 1.184, 23.272], [0.155, 9.003, 20.802], [4.909, 2.933, 22.979], [6.019, 8.184, 23.27], [6.644, 8.342, 21.191], [-0.192, 7.575, 17.779], [1.162, 5.0, 19.806], [5.574, 10.812, 15.512], [6.153, 7.744, 17.547], [-0.103, 6.956, 15.152], [5.527, 2.574, 14.153], [4.127, 1.054, 14.338], [1.146, 8.192, 17.312], [8.511, 4.897, 20.364], [2.31, 7.339, 17.951], [4.535, 10.394, 16.577], [0.947, 4.171, 21.096], [1.158, 8.169, 15.812], [3.266, 0.679, 16.163], [1.329, 9.624, 17.938], [3.693, 9.38, 19.788], [8.323, 5.159, 15.567], [6.243, 6.261, 17.31], [8.665, 1.186, 18.313], [8.492, 7.484, 19.827], [6.906, 5.914, 15.926], [2.648, 4.629, 19.514], [1.985, 5.57, 12.523], [4.161, 8.938, 16.626]]}, "run_times": ["melt and quench of 2 cells with the learned potential PET-MAD, 64 runs (168 atoms): 2,181 to 4,657 s each on 4 vCPUs (AMD EPYC, Intel Xeon).", "r²SCAN relaxation, 128 runs (168 atoms): 106 to 568 s each on 16 vCPUs (AMD EPYC, Intel Xeon).", "HSE06 single point, 4 runs (168 atoms): 390 to 736 s each on 16 vCPUs (AMD EPYC, Intel Xeon)."]}